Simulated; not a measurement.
{"formula": "Sr2Bi2O5", "space_group": "Pnma", "property": "relaxed structure and ground state", "method": {"name": "rVV10", "program": "VASP 6.6.1", "in_general": "The crystal is relaxed with density functional theory in VASP, a plane-wave PAW code, using rVV10, a nonlocal van der Waals functional, with spin. DFT starts from a learned potential's guess (PET-MAD or PET-OMat) where that lies near the starting structure, and from the starting structure too where the guess goes far. A few collinear magnetic orders are tried wherever a moment survives, and the relaxation keeps the starting symmetry unless such an order lowers it. All this is at 0 K, for perfectly ordered crystals, without zero-point energy, spin–orbit coupling or a Hubbard U. VASP gives the energies, forces and stresses, and our own optimiser moves the atoms and the cell, with the stress corrected for the finite cutoff.", "caveats": ["Spin–orbit coupling, which is left out, may narrow this gap. In our tests on 266 insulators with bismuth, pooled over methods from PBE and r²SCAN to hybrids and G₀W₀, it took 0.45 eV off the gap in the median, and up to 1.7.", "It has also been described in Cmcm. This is the ordered structure in its subgroup Pnma."]}, "values": {"volume_Å3_per_atom": 19.33, "density_g_per_cm3": 6.43, "formation_energy_eV_per_atom": -2.132, "band_gap_eV": 2.15, "least_direct_gap_eV": 2.19, "magnetic_order": "none"}, "structure": {"cell": {"a": 14.464, "b": 6.248, "c": 7.699}, "sites": [["Sr", "4c", 0.0523, 0.25, 0.123], ["Sr", "4c", 0.0655, 0.25, 0.6267], ["Bi", "4c", 0.3072, 0.25, 0.3659], ["Bi", "4c", 0.3146, 0.25, 0.8851], ["O", "4c", 0.2526, 0.25, 0.6275], ["O", "8d", 0.0867, 0.5073, 0.3673], ["O", "8d", 0.0932, 0.5084, 0.882]], "relaxed_in": "rVV10", "starting_structure": "a calculated one from the Materials Project", "before_relaxation": {"space_group": "Pnma", "cell": {"a": 14.326, "b": 6.208, "c": 7.675}, "sites": [["Sr", "4c", 0.0527, 0.25, 0.123], ["Sr", "4c", 0.0654, 0.25, 0.6266], ["Bi", "4c", 0.3068, 0.25, 0.3675], ["Bi", "4c", 0.314, 0.25, 0.884], ["O", "4c", 0.2551, 0.25, 0.6278], ["O", "8d", 0.0874, 0.5091, 0.3671], ["O", "8d", 0.0938, 0.5101, 0.882]]}}, "notes_on_the_results": {"notes": ["Relaxed Sr₂Bi₂O₅: space group Pnma, 36 atoms in the primitive cell, 19.33 Å³ per atom, 6.43 g/cm³", "Neighbours: Sr1 has 6 O (2 at 2.52, 2 at 2.53 and 2 at 2.59 Å) [distorted SrO₆ trigonal prism]. Sr2 has 7 O at 2.57 to 2.71 Å. Bi1 and Bi2 have 3 O at 2.09 to 2.18 Å [BiO₃ trigonal pyramid]. O1 has 2 Bi at 2.16 and 2.18 Å (134° apart) and 1 Sr at 2.71 Å. O2 and O3 have 1 Bi at 2.09 Å and 3 Sr at 2.52 to 2.67 Å. The shortest Sr–Bi distance is 3.55 Å, Bi–Bi 3.59 Å and Sr–Sr 3.83 Å.", "Formation energy: −2.132 eV per atom, from fcc Sr (space group Fm-3m), rhombohedral Bi (space group R-3m) and O₂ molecules.", "Magnetism: no moments survive from a start with parallel spins.", "Band gap (rVV10): 2.15 eV, indirect, from Γ to a point near k = (0, 0.27, 0). At their nearest, the two edges' k-points lie 0.27 Å⁻¹ apart. The least direct gap is 2.19 eV, at a point near k = (0, 0.2, 0). Spin–orbit coupling, which is left out, may narrow this gap. In our tests on 266 insulators with bismuth, pooled over methods from PBE and r²SCAN to hybrids and G₀W₀, it took 0.45 eV off the gap in the median, and up to 1.7. Here k is in the reciprocal axes of the conventional cell."]}, "run_times": {"this_calculation": ["The learned potential PET-MAD, first guess at the structure, which DFT may not use (36 atoms): 17 s on 4 vCPUs (Intel Xeon).", "VASP, rVV10 single point, 2 runs (36 atoms): 5.9 min (8 k-points, spin-polarised, light settings) and 9.2 min (36 k-points) on 32 vCPUs.", "The learned potential PET-OMat, finite-difference Hessian to precondition DFT's relaxation (36 atoms): 11 s on 4 vCPUs (Intel Xeon).", "VASP, rVV10 relaxation (36 atoms, 8 k-points, 4 steps): 11 min on 32 vCPUs (Intel Xeon).", "VASP, rVV10 single point with band energies (36 atoms, 18 k-points, bands at 56 k-points): 22 min on 32 vCPUs (AMD EPYC).", "Together these used 25 vCPU-hours."]}}